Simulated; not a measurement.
{"formula": "CsTlPdF6", "space_group": "Imma", "property": "band gap", "method": {"name": "HSE06, without phonons or spin–orbit coupling, but for the values that name the coupling", "program": "dft", "known_error": "In our tests HSE06 closed several narrow gaps, of up to 0.3 eV, and an optical one of 0.75 eV. A zero can also be false where the real crystal has a lower symmetry."}, "notes": ["The calculation keeps the crystal's symmetry, so it could miss a gap that needs orbitals or charges to order, or atoms to pair."], "caution": "The crystal's structure or ground state is in some doubt; see the notes after the results.", "values": {"band_gap_eV": 0.0, "band_gap_with_spin_orbit_eV": 0.0}, "structure": {"cell": {"a": 8, "b": 8.144, "c": 10.332}, "sites": [["Cs", "4e", 0, 0.25, 0.6566], ["Tl", "4c", 0.25, 0.25, 0.25], ["Pd", "4a", 0, 0, 0], ["F", "4e", 0, 0.25, 0.0365], ["F", "4e", 0, 0.25, 0.3555], ["F", "16j", 0.1726, 0.0228, 0.8679]], "relaxed_in": "r²SCAN", "starting_structure": "a calculated one from the Alexandria database"}, "ground_state": {"method": "r²SCAN", "program": "dft", "energy_above_hull_meV_per_atom": 86, "band_gap_eV": 0.0, "band_gap_with_spin_orbit_eV": 0.0, "magnetic_order": "none"}, "notes_on_the_results": {"notes": ["The valence and conduction bands overlap, by at least 0.65 eV.", "When HSE06 is made self-consistent with spin–orbit coupling, any gap is still under 0.05 eV.", "The remaining notes are on the crystal's structure and ground state.", "In our runs, under 1% of the halogen-rich crystals that began from a measured structure were metals without moments. So the real crystal may distort, split its valences or take moments, and have a gap, though HSE06 seldom opened one in such a metal's own structure."]}, "run_times": {"this_property": ["HSE06 single point with band energies (18 atoms, 48 k-points, bands at 7 k-points): 34 s on 16 vCPUs (Intel Xeon).", "HSE06 single point (18 atoms, 48 k-points): 28 s on 16 vCPUs (Intel Xeon).", "HSE06+SOC single point with band energies (18 atoms, 48 k-points, bands at 2 k-points): 5.9 min on 32 vCPUs (Intel Xeon).", "Together these used 3.4 vCPU-hours."]}}